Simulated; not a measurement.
{"formula": "Sr2Ag3Sn5", "space_group": "Ibam", "property": "orbital make-up of the electronic states", "method": {"name": "r²SCAN, with Löwdin's projections of the states", "program": "our DFT code", "known_error": "In our tests on 61 crystals, our DFT code and VASP agreed within 0.05 eV on a centre and 1 point on a share nine times in ten, but another choice of orbitals often changes a share by 10 to 60% of itself, and typically moves a centre by 0.1 eV, or by 0.3 for an early metal's d and 0.7 for a metal's p."}, "notes": ["Our DFT code projects the states on free atoms' orbitals, made orthogonal by Löwdin's method, and our own script averages over energy, so counts and shares are approximate.", "A shell's centre is the mean energy of the middle 80% of its filled states, over all its element's atoms, and its marks are the means around their 10% and 90% points. Its count includes its share of the bonds, so a formally empty shell has one too.", "Energies are from the Fermi level, and states are counted down to −12 eV, or −17 for Sn 5s and Sn 5p. A shell may have gaps between its marks, so its centre is a mean and needn't be a level. Weight in a distant band can pull a mark far out, and the centre too.", "Densities of states are of both spins, and are converged to about 5%, except beside narrow peaks and in dips. Those at the Fermi level are averaged over about 0.1 eV, so beside a steep edge they take in its tail.", "The rest of the states lies in shells that aren't named, such as most elements' outer s, or in no orbital, as between the atoms. Most metals' empty p shells aren't projected on, so their neighbours' counts and shares take in part of that weight.", "The empty d shell of Sr is projected on for the shares, and not for the counts.", "The d shell of Sr is wide enough to take in part of the neighbours' states, so its weight at the Fermi level can be too high.", "These states are calculated without spin–orbit coupling, which would split Sn 5p.", "The remaining notes are on the crystal's structure and ground state.", "r²SCAN puts grey tin, the reference for Sn, about 0.1 eV per atom too far below white tin, the metal (against the real difference in Mehl et al., arXiv:2010.07168). So a metal's formation energy can be about 0.1 eV too high for each Sn atom, as our fit to measured intermetallics also finds, with a wide scatter. That changes its energy above the hull only where elemental Sn is a competing phase."], "values": {"filled_shells": {"Ag 4d": {"electrons_per_atom": 9.8, "centre_eV": -5.29, "lower_mark_eV": -5.9, "upper_mark_eV": -4.3}, "Sn 5s": {"electrons_per_atom": 1.6, "centre_eV": -7.4, "lower_mark_eV": -10.0, "upper_mark_eV": -2.5}, "Sn 5p": {"electrons_per_atom": 3.1, "centre_eV": -2.85, "lower_mark_eV": -6.8, "upper_mark_eV": -0.6}}, "states_at_the_fermi_level_per_eV_per_atom": 0.22, "mean_states_per_eV_per_atom_in_ranges_from_the_fermi_level": {"−1.5 to 0 eV": 0.39, "−0.3 to 0 eV": 0.3, "0 to 0.3 eV": 0.22, "0 to 1.5 eV": 0.34}, "shares_at_the_fermi_level_percent": {"Sn 5p": 60, "Sr 4d": 18, "Sn 5s": 8, "Ag 4d": 5, "the rest": 9}, "states_at_the_fermi_level_per_eV_per_atom_of_its_element": {"Sr 4d": 0.2, "Ag 4d": 0.04, "Sn 5s": 0.038, "Sn 5p": 0.27}}, "structure": {"cell": {"a": 12.038, "b": 13.215, "c": 6.665}, "sites": [["Sr", "8j", 0.244, 0.3733, 0], ["Ag", "4a", 0, 0, 0.25], ["Ag", "8j", 0.1325, 0.6316, 0], ["Sn", "4b", 0.5, 0, 0.25], ["Sn", "8g", 0, 0.2431, 0.25], ["Sn", "8j", 0.1445, 0.1131, 0]], "relaxed_in": "r²SCAN", "starting_structure": "a calculated one from the Open Quantum Materials Database"}, "ground_state": {"method": "r²SCAN", "program": "our DFT code", "energy_above_hull_meV_per_atom": 14, "magnetic_order": "none"}, "notes_on_the_results": {"notes": ["Within 1.5 eV of the Fermi level the density of states, per eV and atom and averaged over about 0.1 eV, is highest (0.49) at +1.15 eV. Within 1.5 eV of the Fermi level it is lowest (0.20) at +0.10 eV."]}, "run_times": {"this_property": ["Our DFT code, r²SCAN single point with density of states, 2 runs (20 atoms, 6×6×6 k-mesh, 11×11×11 k-mesh for the density of states): 5.2 to 5.3 min each on 16 vCPUs (Intel Xeon).", "Of these, the runs added for the analysis of the shells (methods run: r²SCAN) used 85 vCPU-minutes.", "Of these, the runs added for the analysis of the Fermi level (methods run: r²SCAN) used 84 vCPU-minutes.", "A calculation may also rest on runs that weren't added for it."]}}